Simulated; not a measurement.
{"fragment": "RuI2", "formula": "RuI2", "face": "RuAl(100)", "about": "Part of a network of reactions for the thermal atomic layer deposition of RuAl on itself. The slab was cut from the crystal at rev-vdW-DF2's lattice (a = 2.993 Å), and is 8.8 Å thick, with its lowest 57% of atoms held and Al outermost. In rev-vdW-DF2 it had the lowest surface energy of 8 endings of 5 low-index faces that aren't polar, each in its smallest cell, at chemical potentials midway between those of the film's equilibria with its two neighbouring solids. In rev-vdW-DF2's tests of this slab with Cl, CO and an adatom, a finer k-mesh than the energies' moved an energy of adsorption by up to 0.02 eV (0.9%), a wider cell (where the site was the same) by 0.02 eV (0.9%), and more held layers by 0.02 eV (1.2%), where the percentages are of those energies' mean size.", "method": "Plane-wave PAW DFT. rev-vdW-DF2 made the structures and vibrations, from starts that learned potentials proposed, and r²SCAN+rVV10, optB88-vdW and RPBE are single points on those structures. optB88-vdW is close kin to rev-vdW-DF2, so their agreement shows little, and RPBE has no dispersion, so it binds large fragments too weakly. A star marks what is adsorbed. Each fragment is alone in its cell on a clean face, where a film that grows is crowded and rough. Energies are electronic, with no zero-point energy unless they say so. The slab is Al48Ru36, with its lowest 48 atoms held, in a cell of 1.07 nm² by 25 Å, with a dipole correction. Its k-mesh is 2×2 shifted for structures and 3×3 for energies, which are extrapolated from a Gaussian smearing of 0.2 eV. Each energy had a search for lower electronic states. rev-vdW-DF2's also tested for a magnet, and the other methods have spin only where it found one. Free molecules and solids were relaxed in rev-vdW-DF2 too, in cells and meshes of their own, and each method has one cutoff for them and the slab. Atoms count as bonded within 1.22 times the sum of their covalent radii plus 0.1 Å, and hollows of different stacking aren't told apart. Wavenumbers are with the slab held still, so by the reduced mass the stretch of a bond to one of its atoms is too low, by up to about half where that atom is much the lighter.", "search": "The learned potential PET-MAD relaxed 112 starts, which were made by docking it at random sites. It then tried 64 changes to the lowest. Another learned potential relaxed 144 more starts. DFT relaxed 5 of the proposed structures.", "known_errors": ["Against 9 binding energies of H, O and small molecules on Ru, Rh and Ir, derived from measurements, the mean absolute error was 0.33 eV (29% of the mean size) in rev-vdW-DF2, 0.49 (43%) in r²SCAN+rVV10, 0.33 (29%) in optB88-vdW and 0.29 (25%) in RPBE. In rev-vdW-DF2, all of them were too strong. RPBE's error is mostly that of NH₃ and two alkanes, which it binds too weakly or not at all. In rev-vdW-DF2, 7 differences between them of over 0.2 eV (0.61 on average) were 25% off, and 100% had the right sign. So rev-vdW-DF2 missed our pass mark (0.2 eV and 25%, with differences under 50% off and 85% right in sign). Trends between faces are barely tested. No measured case had a halogen, a precursor or a large ligand, or was on Mo or a compound.", "In all 26 whole reactions that were checked against tabulated enthalpies (of metal halides, carbonyls and RuO₄), all four methods put the way from the gaseous precursor to the film too far uphill, by a mean 1.6 to 1.9 eV a molecule (47% to 57% of the mean size). Their spread doesn't show this error, and how it's shared among the steps is unknown.", "A random 75 early fragments were searched again, about three times as hard and from another seed. In rev-vdW-DF2 that found a state over 0.1 eV lower (3% of a mean formation energy) in 6 of them, by at most 0.8 eV. The larger ones among them had had about 50 to 65 starts on PET-MAD, where later ones have 112."], "first_starts_that_became_something_else_on_PET-MAD": {"RuI* + I*": 3}, "formation_energy_eV": {"reaction": "Ru(solid) + 2 HI(g) → RuI2* + H2(g)", "rev-vdW-DF2": -2.5, "r²SCAN+rVV10": -2.55, "optB88-vdW": -2.74, "RPBE": -2.18, "range": "0.56 eV, 22% of their mean size (0.24 eV without RPBE)", "signs": "agree"}, "in_rev-vdW-DF2": {"bonded": "Ru to 4 Al and 1 Ru; I to 1 Al (×2)", "bonds_to_the_slab_Å": {"Ru1–Al(s)": [2.5, 2.5, 2.55, 2.56], "Ru1–Ru(s)": [3.05], "I2–Al(s)": [2.88], "I3–Al(s)": [2.88]}, "own_bonds_Å": {"Ru1–I2": 2.7, "Ru1–I3": 2.7}, "bader_charge_e": -2.45, "bader_charges_e": {"Ru1": -1.45, "I2": -0.5, "I3": -0.5}, "work_function_eV": {"clean": 3.36, "with_it": 4.62}, "d_band_centre_of_the_bonded_atoms_when_clean_eV": -1.24, "moment_of_the_cell_μB": 0.62, "largest_move_of_a_slab_atom_Å": 0.19, "wavenumbers_cm-1": "12 20 43 54 62 107 130 168 176", "poses_and_their_eV_above_it_on_the_structures_mesh": [["Ru to 4 Al and 1 Ru; I to 1 Al (×2)", 0.0], ["Ru to 4 Al and 1 Ru; I to 1 Al (×2)", 0.06]], "structure_Å": "Ru1 0.00 0.00 1.64; I2 2.11 1.05 2.94; I3 -2.11 -1.05 2.95; Ru(s) 0.00 0.00 -1.40; Al(s) -0.40 1.95 0.14; Al(s) 2.02 0.40 0.14; Al(s) -2.02 -0.40 0.14; Al(s) 0.40 -1.95 0.14"}, "run_times": ["a search for a fragment's poses with the learned potential PET-MAD (87 atoms): 337 s on 16 vCPUs (AMD EPYC).", "relaxations with a learned potential, and not DFT (87 atoms): 6 s on one shared H100.", "rev-vdW-DF2 relaxation of a slab, 6 runs (84 to 87 atoms): 28 to 770 s each on 16 vCPUs (AMD EPYC).", "rev-vdW-DF2 single point on a slab, with a search for lower electronic states, 3 runs (84 to 87 atoms): 19 to 297 s each on 16 vCPUs (AMD EPYC).", "r²SCAN+rVV10 single point on a slab, with a search for lower electronic states, 2 runs (84 to 87 atoms): 89 to 364 s each on 16 vCPUs (AMD EPYC).", "optB88-vdW single point on a slab, with a search for lower electronic states, 2 runs (84 to 87 atoms): 42 to 313 s each on 16 vCPUs (AMD EPYC).", "RPBE single point on a slab, with a search for lower electronic states, 2 runs (84 to 87 atoms): 21 to 208 s each on 16 vCPUs (AMD EPYC).", "rev-vdW-DF2 force constants of an adsorbate by finite differences in the DFT code (87 atoms): 498 s on 16 vCPUs (AMD EPYC)."]}